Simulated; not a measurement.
{"property": "core-level binding energies and their shifts (XPS)", "surface": "bare Al(111)", "species": "What this step leaves on the surface.", "step": "Further dissociation, on bare Al(111): first MoCl₅ dissociates at its bond to Cl; and in this step the fragment gives Cl to the face", "equation": "MoCl₄* → MoCl₃* + Cl*", "notation": "A star marks what is bound to the surface.", "molecules": ["MoCl₅, molybdenum pentachloride"], "structure_from": "r²SCAN+rVV10 in our DFT code relaxed it, after a search with a learned potential. In that functional the step's energy is +0.17 eV, where a negative one is downhill. That doesn't show that the step occurs, and the product may have lower forms.", "series": ["Core levels after a step on several surfaces: first MoCl₅ dissociates at its bond to Cl; and in this step the fragment gives Cl to the face, changing the surface", "Core levels after a step on bare Al(111): first MCl₅ dissociates at its bond to Cl; and in this step the fragment gives Cl to the face, changing the central atom M", "Core levels after a step on bare Al(111): first a precursor of Mo dissociates at its bond to Cl; and in this step the fragment gives Cl to the face, changing the rest of the precursor", "Core levels after a step on bare Al(111): MoCl₅ loses one Cl after another, the first as it arrives from the gas, changing the number of ligands already lost"], "slab": "The slab was cut from the bulk crystal, with 4 atomic layers. The lowest 2 are held at the bulk's places. Here its cell has 64 Al, Mo and 5 Cl in all, on 1.10 nm², which makes 0.91 of the added species per nm².", "definition": "A binding energy is the energy that takes one electron out of that atom's core shell, with the other electrons relaxed and the nuclei held, as in the main line of an X-ray photoelectron spectrum (XPS). It counts from the Fermi level. For a shift from a gas, the clean face's work function is added. A shift is this line less the other, so that a positive one is a higher binding energy. Its initial-state part is the change in the depth of the shell's Kohn–Sham level without a hole, and its final-state part is the rest, which is negative where the hole is better screened. Satellites, multiplets and vibrations are left out.", "method": "Plane-wave PAW DFT in VASP 6.6.1, in r²SCAN, RPBE and PBEsol, all on that one structure, with a cutoff of 450 eV, real-space projectors, Gaussian smearing of 0.15 eV, a Γ-centred 3×3 mesh, and the Coulomb kernel cut off across the vacuum. The PAW files are Al_GW, Mo_sv and Cl_GW. Each energy is the difference of two self-consistent total energies, with and without the hole (ΔSCF). The hole is spherical and has no spin, and the rest of the core is frozen. The runs have no spin. The electron goes to the Fermi level. Our own classical correction, for a charge and its mirror image with the calculated dipole, takes out the repulsion of the hole's periodic images. Charges are Bader's, from critic2, and count the hole's own. They're only a rough guide to a shift, since a hole makes its atom's basin swell, and the border between two atoms of one element moves easily. So a species' gain of Bader electrons overstates what the hole draws from the slab, most of all where its atom is bonded to the surface. A bond here is a distance within about 0.4 Å of the sum of two covalent radii.", "scale": "The calculation gives only differences, so each functional is made to match one measured line of each element, which no shift depends on: Mo 3d5/2 at 227.9 eV from the Fermi level in molybdenum (as given by the X-Ray Data Booklet); Cl 2p3/2 at 207.39 eV in HCl gas (as given by Beach, 1985); Al 2p3/2 at 72.7 eV from the Fermi level in aluminium (as given by Preobrajenski et al., 2021).", "known_errors": "Our lab check was on faces of metals, clean and with atoms or small molecules. r²SCAN missed 19 measured shifts of the substrate's own top atoms by 0.07 eV on average, or 20% of their mean size (RPBE by 0.06 eV and PBEsol by 0.06 eV), and by 0.1 at most, and had the right sign in 15 of the 15 of 0.2 eV or more. It missed 34 binding energies by 0.20 eV on average, or 0.05% (RPBE by 0.26 eV and PBEsol by 0.27 eV), and by 0.7 at most. In a change of those from one species or surface to another it missed by 0.29 eV, or 23% of the changes' mean size. That met our own marks. It had no case like this one, with such a species on this sort of substrate, so these values' errors may be larger. A transition metal's own line in a compound is less sure: r²SCAN missed 6 measured shifts of Ti, Cr, Fe and Co between gases by 0.45 eV on average, or 18% (HSE06 by 0.30 eV). The scale of Mo is set in a metallic crystal, and carries over to other materials less well. On such scales r²SCAN's binding energies of gases were off from measurements by -0.1 to +0.1 eV for Sn, -1.2 to -0.3 eV for Ti, -1.1 to -0.3 eV for Cr, +0.3 to +0.4 eV for Fe and +0.2 to +0.9 eV for Co (at most 0.3%), and no other element was tested. A distance between such a line and another element's has that error too, and shifts between like compounds should be surer. On the molecules by which we chose the PAW files, r²SCAN's shifts differed on average from those of all-electron PySCF, whose whole core relaxes, by 0.17 eV for Mo (3%; 4 molecules; 0.04 eV in the final-state part alone), 0.09 eV for Cl (3%; 7 molecules; 0.03 eV in the final-state part alone) and 0.15 eV for Al (6%; 6 molecules; 0.09 eV in the final-state part alone). In tests on Al, Cu or Ru, a line moved by 0.02 eV on average and 0.07 at most with the holes twice as far apart, at the same coverage (6 holes, in PBEsol); by 0.01 eV on average and 0.02 at most with a finer k-mesh (6 holes, in PBEsol); by 0.04 eV on average and 0.14 at most with a cutoff of 600 eV and exact projectors (6 holes, in r²SCAN). At the top of a tall species the holes' distance moved one by 0.11 eV. No thicker slab of a metal was tested. No shift of a surface species from a free molecule was checked against measurements, and such a one also has the error of the face's vacuum level. The lines are for this coverage, and include the field of the species in the other cells. In three PBEsol tests outside metals, a quarter of the coverage moved a line by 0.14 to 0.37 eV, or 14 to 27% of the species' change to the vacuum level. A line also depends on its structure: bonds 0.02 Å shorter moved one molecule's Hf 4f by 0.22 eV.", "doubts_on_the_structure": ["Each line's atom is described by its bonds in the structure that was used."], "not_calculated": "The lines of 2 further sorts of atom in or beside the species.", "substrate": {"about": "Its own lines are of a hole in a supercell of 64 atoms of the bulk crystal, at the slab's calculated lattice. The scales' crystals have lattices of their own, so even a pure metal's line can differ a little from the one that sets its scale.", "binding_energy_eV": {"Al 2p3/2": {"r²SCAN": 72.65, "RPBE": 72.64, "PBEsol": 72.64}}, "clean_face's_work_function_eV": {"r²SCAN": 4.07, "RPBE": 3.97, "PBEsol": 4.1}, "work_function_with_the_species_in_r²SCAN_eV": 5.11}, "lines": [{"line": "Mo 3d5/2", "atom": "Mo1", "which_is": "Mo in Cl3Mo, bonded to 3 Cl, and to 7 Al of the surface", "atoms_like_it_with_itself": 1, "bond_lengths_ang": {"Cl": [2.63, 2.69, 2.7], "surface Al": "2.60 to 2.82"}, "height_over_the_clean_face's_outermost_heavy_atom_ang": 1.3, "binding_energy_eV": {"r²SCAN": 227.35, "RPBE": 227.33, "PBEsol": 227.33}, "shifts": [{"from": "free Mo(CO)6's Mo bonded to 6 C", "eV": {"r²SCAN": -3.43, "RPBE": -3.41, "PBEsol": -3.37}, "initial-state_part_in_r²SCAN_eV": -0.36, "final-state_part_in_r²SCAN_eV": -3.07}], "in_r²SCAN": {"bader_charge_without_and_with_the_hole_e": [-1.97, -2.15], "species'_gain_of_bader_electrons_with_the_hole": 1.13, "correction_for_the_hole's_images_already_included_eV": 0.0}}, {"line": "Cl 2p3/2", "atom": "Cl2", "which_is": "Cl, bonded to 2 Al of the surface", "atoms_like_it_with_itself": 1, "bond_lengths_ang": {"surface Al": [2.34, 2.37]}, "height_over_the_clean_face's_outermost_heavy_atom_ang": 2.1, "binding_energy_eV": {"r²SCAN": 199.18, "RPBE": 199.13, "PBEsol": 199.17}, "shifts": [{"from": "free HCl's Cl bonded to H", "eV": {"r²SCAN": -4.14, "RPBE": -4.3, "PBEsol": -4.12}, "initial-state_part_in_r²SCAN_eV": -0.07, "final-state_part_in_r²SCAN_eV": -4.07}], "in_r²SCAN": {"bader_charge_without_and_with_the_hole_e": [-0.89, -0.19], "species'_gain_of_bader_electrons_with_the_hole": 0.39, "correction_for_the_hole's_images_already_included_eV": -0.01}}, {"line": "Cl 2p3/2", "atom": "Cl3", "which_is": "Cl in Cl3Mo, bonded to Mo, and to Al of the surface", "atoms_like_it_with_itself": 3, "bond_lengths_ang": {"Mo": [2.7], "surface Al": [2.2]}, "height_over_the_clean_face's_outermost_heavy_atom_ang": 3.2, "binding_energy_eV": {"r²SCAN": 198.76, "RPBE": 198.76, "PBEsol": 198.81}, "shifts": [{"from": "free HCl's Cl bonded to H", "eV": {"r²SCAN": -4.56, "RPBE": -4.67, "PBEsol": -4.48}, "initial-state_part_in_r²SCAN_eV": -0.77, "final-state_part_in_r²SCAN_eV": -3.79}], "in_r²SCAN": {"bader_charge_without_and_with_the_hole_e": [-0.76, -0.1], "species'_gain_of_bader_electrons_with_the_hole": 0.68, "range_of_the_like_atoms'_initial-state_shifts_from_this_one_eV": [-0.02, 0.13], "correction_for_the_hole's_images_already_included_eV": -0.03}}, {"line": "Cl 2p3/2", "atom": "Cl4", "which_is": "Cl, bonded to Al of the surface", "atoms_like_it_with_itself": 1, "bond_lengths_ang": {"surface Al": [2.11]}, "height_over_the_clean_face's_outermost_heavy_atom_ang": 3.5, "binding_energy_eV": {"r²SCAN": 198.51, "RPBE": 198.52, "PBEsol": 198.54}, "shifts": [{"from": "free HCl's Cl bonded to H", "eV": {"r²SCAN": -4.81, "RPBE": -4.91, "PBEsol": -4.76}, "initial-state_part_in_r²SCAN_eV": -1.43, "final-state_part_in_r²SCAN_eV": -3.38}], "in_r²SCAN": {"bader_charge_without_and_with_the_hole_e": [-0.81, -0.07], "species'_gain_of_bader_electrons_with_the_hole": 0.45, "correction_for_the_hole's_images_already_included_eV": -0.06}}, {"line": "Al 2p3/2", "atom": "Al5", "which_is": "surface Al bonded to 5 Al, and to Cl and Mo of the species", "atoms_like_it_with_itself": 3, "bond_lengths_ang": {"Al": [2.63, 2.64, 2.7, 2.96, 2.99], "species Cl": [2.19], "species Mo": [2.7]}, "height_over_the_clean_face's_outermost_heavy_atom_ang": 1.4, "binding_energy_eV": {"r²SCAN": 73.05, "RPBE": 73.05, "PBEsol": 73.07}, "shifts": [{"from": "the substrate's own line", "eV": {"r²SCAN": 0.4, "RPBE": 0.41, "PBEsol": 0.43}, "initial-state_part_in_r²SCAN_eV": 0.27, "final-state_part_in_r²SCAN_eV": 0.13}], "in_r²SCAN": {"bader_charge_without_and_with_the_hole_e": [1.0, -0.35], "range_of_the_like_atoms'_initial-state_shifts_from_this_one_eV": [-0.12, 0.03], "correction_for_the_hole's_images_already_included_eV": 0.0}}, {"line": "Al 2p3/2", "atom": "Al6", "which_is": "surface Al bonded to 9 Al, and to Mo of the species", "atoms_like_it_with_itself": 1, "bond_lengths_ang": {"Al": "2.74 to 3.00", "species Mo": [2.82]}, "height_over_the_clean_face's_outermost_heavy_atom_ang": -1.5, "binding_energy_eV": {"r²SCAN": 72.67, "RPBE": 72.7, "PBEsol": 72.71}, "shifts": [{"from": "the substrate's own line", "eV": {"r²SCAN": 0.02, "RPBE": 0.06, "PBEsol": 0.06}, "initial-state_part_in_r²SCAN_eV": 0.08, "final-state_part_in_r²SCAN_eV": -0.06}], "in_r²SCAN": {"bader_charge_without_and_with_the_hole_e": [0.56, -0.96], "correction_for_the_hole's_images_already_included_eV": 0.0}}, {"line": "Al 2p3/2", "atom": "Al7", "which_is": "surface Al bonded to 6 Al, and to Cl of the species", "atoms_like_it_with_itself": 2, "bond_lengths_ang": {"Al": [2.64, 2.67, 2.71, 2.81, 2.82, 2.87], "species Cl": [2.34]}, "height_over_the_clean_face's_outermost_heavy_atom_ang": 0.6, "binding_energy_eV": {"r²SCAN": 72.91, "RPBE": 72.94, "PBEsol": 72.97}, "shifts": [{"from": "the substrate's own line", "eV": {"r²SCAN": 0.26, "RPBE": 0.3, "PBEsol": 0.32}, "initial-state_part_in_r²SCAN_eV": 0.34, "final-state_part_in_r²SCAN_eV": -0.08}], "in_r²SCAN": {"bader_charge_without_and_with_the_hole_e": [0.36, -1.02], "range_of_the_like_atoms'_initial-state_shifts_from_this_one_eV": [0.0, 0.23], "correction_for_the_hole's_images_already_included_eV": 0.0}}, {"line": "Al 2p3/2", "atom": "Al8", "which_is": "surface Al bonded to 8 Al, and to Mo of the species", "atoms_like_it_with_itself": 1, "bond_lengths_ang": {"Al": "2.66 to 2.89", "species Mo": [2.63]}, "height_over_the_clean_face's_outermost_heavy_atom_ang": 0.1, "binding_energy_eV": {"r²SCAN": 72.24, "RPBE": 72.31, "PBEsol": 72.33}, "shifts": [{"from": "the substrate's own line", "eV": {"r²SCAN": -0.41, "RPBE": -0.33, "PBEsol": -0.31}, "initial-state_part_in_r²SCAN_eV": -0.47, "final-state_part_in_r²SCAN_eV": 0.06}], "in_r²SCAN": {"bader_charge_without_and_with_the_hole_e": [0.61, -1.69], "correction_for_the_hole's_images_already_included_eV": 0.0}}], "agreement_of_the_functionals": {"shifts_whose_sign_they_agree_on": 7, "shifts_whose_sign_they_disagree_on": 0, "other_shifts_within_0.1_eV_of_zero_in_one_or_more": 1, "their_mean_span": "0.10 eV, or 4% of the shifts' mean size"}, "clean_face's_top_atoms'_binding_energies_in_r²SCAN_eV": ["Al bonded to 9 Al, 0.0 Å deep: 72.58", "Al bonded to 12 Al, 2.3 Å deep: 72.63"], "structure": {"about": "In Å, with z along the outward normal. The atoms with lines are numbered, and the rest of the species and the slab's nearest atoms follow.", "cell_ang": [[11.281, 0.0, 0.0], [-5.641, 9.77, 0.0], [0.0, 0.0, 21.0]], "atoms": ["Mo1 0.00 0.00 0.00", "Cl2 0.15 -6.14 0.83", "Cl3 -1.64 1.05 1.87", "Cl4 -4.57 -1.58 2.20", "Al5 2.45 1.15 0.06", "Al6 -0.04 0.10 -2.82", "Al7 -0.93 -7.52 -0.73", "Al8 -2.19 -0.75 -1.25", "Cl -0.31 -2.28 1.28", "Cl 1.73 0.48 2.01", "Al -4.46 -1.49 0.10", "Al -2.02 1.76 -0.18", "Al -0.19 -2.55 -0.97", "Al 1.62 -6.22 -1.03", "Al 0.35 2.28 -1.20", "Al 1.98 -1.03 -1.35", "Al -2.80 0.20 -3.66", "Al -3.06 -6.06 -1.40", "Al -4.34 0.86 -1.40", "Al -2.98 -3.35 -1.35", "Al -1.06 -10.28 -1.24", "Al -1.41 -7.11 -3.48", "Al -1.42 -2.28 -3.58", "Al 1.35 -2.27 -3.69", "Al -1.38 2.55 -3.58", "Al 2.81 0.20 -3.63", "Al 1.43 2.59 -3.65", "Al -4.25 -2.25 -3.59", "Al 0.00 -1.47 -5.91", "Al -1.41 0.98 -5.91", "Al 1.41 0.98 -5.91"]}, "run_times": ["the ground state of a slab in VASP, in PBEsol and then RPBE and then r²SCAN (70 atoms): 363 s on 16 vCPUs (AMD EPYC).", "a core hole of a slab in VASP, in PBEsol and then RPBE and then r²SCAN, 8 runs (70 atoms): 334 to 995 s each on 16 vCPUs (AMD EPYC, Intel Xeon)."]}